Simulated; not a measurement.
{"formula": "Cu2CdSiS4", "space_group": "Pmn2_1", "property": "band gap's change with temperature", "method": {"name": "the non-adiabatic theory of Allen, Heine and Cardona, with r²SCAN's electrons and harmonic phonons from displaced atoms in a supercell, and a learned potential's thermal expansion", "program": "VASP 6.6.1, with our DFT code for the Born charges, the electronic permittivity and the expansion's effect on the gap; UPET 0.3.1 for the learned potentials; phonopy 4.13.0 to test the phonons; and our own scripts for the force constants, the longest polar waves, Fröhlich's estimate and the expansion", "known_error": "In our tests on tetrahedral group IV, III–V and II–VI semiconductors, 12 slopes near 300 K were typically 12% off measurement, mostly too gentle, and 15 zero-point shifts 40% off (most against the values in Miglio et al., arXiv:2011.12765), mostly too large in size, but other crystals may err far more: in LiH the method missed nearly all of the gap's measured fall from 0 to 300 K."}, "notes": ["Each shift, and each change of the cell, is from the static crystal, whose atoms are at rest. A band edge's shift is positive upward in energy. The edges' wave vectors are the ground state's, and a real or warm crystal may order its valleys otherwise. Excitons, spin–orbit coupling and the phonons' anharmonicity are left out.", "The thermal expansion is by the quasi-harmonic approximation to first order, in the learned potential PET-OMAD, on a structure that the potential relaxed and DFT didn't. Its strains are put on the cell that is given, and DFT gives their effect on the gap.", "Such potentials' expansions are typically 10 to 20% off measurement, and sometimes far more, and they often err on which axis expands more.", "The phonons were calculated in one supercell, of 64 atoms and with one wave vector for its electrons, and interpolated to a mesh of 10×12×12, with a correction for longer polar waves.", "The interpolation has the atoms' dipoles but not their quadrupoles, which overstates the piezoelectric coupling to sound, and can steepen the gap's fall by a few hundredths of a meV/K.", "The real gap of some compounds of Cu widens with warming. If this is such a crystal, even the slope's sign may be wrong. After our tests, and with our DFT code, this method gave PbTe +0.03 meV/K in all and −0.08 at a fixed lattice, against a measured +0.3 to +0.5 (quoted in arXiv:1809.02643).", "Fröhlich's binding, αħω, is what the field of the polar phonons alone would give a carrier at its band edge, and is only for comparison. Its mass is the square of the mean of √m over directions and over the edge's bands, a polar phonon's energy from the edge.", "The gap at 300 K is the ground state's gap plus the shift, so it has that gap's error.", "The remaining notes are on the crystal's structure and ground state.", "r²SCAN puts Cu's and Ag's filled d levels too high, so such a compound's gap is typically 0.6 to 1.1 eV too narrow, and can close."], "structure": {"cell": {"a": 7.61, "b": 6.439, "c": 6.241}, "sites": [["Cu", "4b", 0.2485, 0.1752, 0], ["Cd", "2a", 0, 0.3469, 0.4969], ["Si", "2a", 0, 0.6809, 0.9934], ["S", "2a", 0, 0.3589, 0.9041], ["S", "2a", 0, 0.7086, 0.3359], ["S", "4b", 0.2238, 0.8405, 0.8653]], "relaxed_in": "r²SCAN", "starting_structure": "a calculated one from the Materials Project"}, "values": {"slope_at_300_K_meV_per_K": -0.37, "zero_point_shift_meV": -105, "shift_at_300_K_meV": -171, "change_from_0_to_300_K_meV": -66, "band_gap_at_300_K_in_r²SCAN_eV": 1.26, "by_vibrations_at_a_fixed_lattice": {"slope_at_300_K_meV_per_K": -0.22, "zero_point_shift_meV": -75, "shift_at_300_K_meV": -113}, "by_thermal_expansion": {"slope_at_300_K_meV_per_K": -0.15, "zero_point_shift_meV": -31, "shift_at_300_K_meV": -58}, "valence_edge_at_a_fixed_lattice": {"at": "Γ", "slope_at_300_K_meV_per_K": 0.04, "zero_point_shift_meV": 31, "shift_at_300_K_meV": 35}, "conduction_edge_at_a_fixed_lattice": {"at": "Γ", "slope_at_300_K_meV_per_K": -0.18, "zero_point_shift_meV": -43, "shift_at_300_K_meV": -79}, "frohlich_coupling": {"hole": 0.86, "electron": 0.41}, "frohlich_binding_meV": {"hole": 29, "electron": 14}, "frohlich_mass_m_e": {"hole": 1.1, "electron": 0.23}, "mean_electronic_permittivity": 6.7, "mean_static_permittivity": 9.2, "mean_polar_phonon_meV": 33, "mean_phonon_meV": 28, "rms_displacement_along_one_axis_pm": {"Si": {"0 K": 4.7, "300 K": 8.4}, "S": {"0 K": 5.0, "300 K": 9.4}, "Cu": {"0 K": 5.4, "300 K": 12.4}, "Cd": {"0 K": 4.5, "300 K": 11.9}}, "volume_change_in_a_learned_potential_percent": {"0 K": 0.64, "300 K": 1.1}, "axes_change_at_300_K_in_a_learned_potential_percent": {"a": 0.62, "b": 0.24, "c": 0.24}}, "measured": ["Measured: band gap 2.45 eV (orthorhombic).", "Measured: band gap 2.45 eV (wurtz-stannite, 300 K, indirect).", "Measured: band gap 2.52 eV (powder, UV/Vis/NIR diffuse reflectance)."], "ground_state": {"method": "r²SCAN", "program": "our DFT code", "energy_above_hull_meV_per_atom": 0, "band_gap_eV": 1.44, "magnetic_order": "none"}, "notes_on_the_results": {"notes": ["A second learned potential, PET-MAD, gives its own expansion, likewise of a structure that it relaxed, which moves the gap by −27 meV at 0 K and −45 meV at 300 K, with a slope of −0.110 meV/K.", "Halving that mesh moves the shifts at 0 and 300 K by 11 and 2 meV, and the slope by 0.04 meV/K.", "In VASP's runs for the vibrations, the gap between the wave vectors of the ground state's edges is 1.44 eV before any shift."]}, "run_times": {"this_property": ["Our DFT code, r²SCAN single point, 8 runs (16 atoms): from 33 s (72 k-points) to 48 s (120 k-points) on 4 vCPUs (Intel Xeon), summing to 5.8 min.", "Our DFT code, r²SCAN DFPT permittivity and Born charges with their ground state (16 atoms, 72 k-points, 576-point k-mesh for the field's response in a reduced basis): 11 min on 16 vCPUs (AMD EPYC).", "The learned potential PET-OMAD, relaxation, and quasi-harmonic phonons in supercells (16-atom unit cell): 2.5 min on 4 vCPUs (Intel Xeon).", "Our DFT code, r²SCAN single point with band energies, 7 runs (16 atoms, 36 k-points, bands at 47 k-points): 13 to 32 s each on 16 vCPUs, summing to 2.8 min.", "Our DFT code, r²SCAN single point with band energies, 3 runs (16 atoms, 36 k-points, bands at 4 k-points): 32 to 34 s each on 4 vCPUs (AMD EPYC), summing to 99 s.", "The learned potential PET-MAD, relaxation, and quasi-harmonic phonons in supercells (16-atom unit cell): 2.9 min on 4 vCPUs (Intel Xeon)."]}}